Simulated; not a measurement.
{"material": "amorphous GaYO₃ on 3C-SiC", "family": "amorphous insulators on silicon, germanium and other cubic channels", "design": {"channel": "3C-SiC", "host": "Ga", "guest": "Y", "share": 0.5, "nitrogen": 0}, "what": "one cell of amorphous GaYO₃", "formula": "Ga22Y22O66", "method": "Quenched from the melt with the learned potential PET-MAD, which also gave the vibrations, and relaxed with its cell in r²SCAN (our DFT code). The gap with vibrations is from one snapshot, so its difference from the gap at rest is noisy. A gap is at Γ. It passes over one filled level for every 20 anions, and up to as many empty ones that are spread over fewer than ten atoms. The optical permittivity is from r²SCAN in VASP.", "check_against_measurements": {"summary": "This method failed its check, against internal photoemission from one group on 12 channels and photoemission from seven groups on silicon. Between channels, a change in the insulator's conduction edge over the channel's valence edge was 0.68 eV off (root mean square), where 0.5 was allowed and predicting no change gives 0.70. A change of insulator was 0.69 eV off for electrons, against 0.64, and 0.87 for holes, against 0.92. Without silica, both were about twice as far off as predicting no change. Against internal photoemission, the conduction edges of insulators other than silica lay 0.5 eV too low on silicon, on average, and 0.5 eV too high on germanium. Barriers for holes were 0.7 eV too high on average, and Al₂O₃'s and HfO₂'s on silicon 0.9 to 2.3 eV too high. Nine of the alloy channels weren't compared, SiGe among them. The channel's gap, which the barrier for electrons subtracts, is unchecked, as are the density, the permittivity and the bonds.", "properties": {}}, "caveats": ["By our own rule, a cell is partly crystallised if its cations' strongest Bragg peak is over half a perfect crystal's. Glassy ones have 0.15 to 0.4 of it, and some lie between.", "The hybrid's gaps of these glasses can miss those of real films by about 2 eV either way. Silica's is 9.9 eV against a measured 8.9 (Afanas'ev and Stesmans, 2000)."], "quench_ps": 14.4, "partly_crystallised": false, "density_g_cm3": 4.788, "optical_permittivity_zz": 3.409, "gap_ev": {"r2scan": 3.647, "hse06": 4.703, "dielectric_dependent_pbe0": 5.849, "dielectric_dependent_pbe0_with_vibrations": 5.676}, "cations": {"Ga": {"anions_around": 4.273, "median_bond_angstrom": 1.86}, "Y": {"anions_around": 6.227, "median_bond_angstrom": 2.289}}, "largest_force_left_ev_angstrom": 0.042, "structure_from_learned_potential": {"lattice_angstrom": [[11.626, 0.0, 0.0], [0.0, 11.626, 0.0], [0.0, 0.0, 11.626]], "sites_fractional": [["Y", 0.0748, 0.566, 0.7743], ["O", 0.2403, 0.5292, 0.4142], ["O", 0.3067, 0.3489, 0.6301], ["Y", 0.869, 0.1301, 0.9884], ["Ga", 0.4686, 0.6772, 0.2277], ["Y", 0.5935, 0.4639, 0.6832], ["O", 0.0124, 0.975, 0.5922], ["Ga", 0.9551, 0.6058, 0.2684], ["Ga", 0.4163, 0.2147, 0.3768], ["O", 0.3281, 0.924, 0.4854], ["Ga", 0.4939, 0.805, 0.7848], ["O", 0.2209, 0.1164, 0.1295], ["Y", 0.712, 0.9154, 0.7045], ["Ga", 0.7452, 0.9349, 0.4265], ["Ga", 0.1631, 0.136, 0.2764], ["Ga", 0.6805, 0.2094, 0.8011], ["O", 0.6355, 0.2789, 0.6707], ["Y", 0.6906, 0.2105, 0.4935], ["Ga", 0.6299, 0.7633, 0.0225], ["O", 0.7061, 0.56, 0.5696], ["O", 0.6097, 0.4107, 0.037], ["O", 0.2225, 0.5982, 0.6525], ["O", 0.5443, 0.5604, 0.3342], ["Y", 0.6076, 0.7079, 0.4835], ["O", 0.4221, 0.8417, 0.193], ["O", 0.4476, 0.1198, 0.2524], ["Ga", 0.2558, 0.2192, 0.7053], ["O", 0.8483, 0.3075, 0.5582], ["O", 0.0576, 0.5261, 0.1793], ["O", 0.713, 0.5011, 0.8165], ["O", 0.0585, 0.3814, 0.7939], ["O", 0.3134, 0.0831, 0.6585], ["O", 0.6218, 0.8575, 0.3566], ["Y", 0.9917, 0.8884, 0.2127], ["Y", 0.264, 0.8409, 0.3223], ["Y", 0.4663, 0.0104, 0.5885], ["O", 0.9831, 0.6433, 0.4169], ["O", 0.0588, 0.4538, 0.5394], ["O", 0.3672, 0.598, 0.1267], ["O", 0.3945, 0.704, 0.3781], ["Ga", 0.7493, 0.4281, 0.9471], ["O", 0.6378, 0.7465, 0.7649], ["O", 0.7596, 0.7134, 0.9576], ["O", 0.9048, 0.7152, 0.164], ["Y", 0.805, 0.6643, 0.7731], ["Y", 0.9721, 0.2564, 0.6887], ["O", 0.9746, 0.1072, 0.8194], ["O", 0.7124, 0.0745, 0.3314], ["Y", 0.8751, 0.4924, 0.5065], ["O", 0.4144, 0.2897, 0.0695], ["Ga", 0.8723, 0.6349, 0.0322], ["O", 0.2491, 0.8903, 0.9938], ["O", 0.1285, 0.9301, 0.8116], ["Ga", 0.3388, 0.4936, 0.6778], ["O", 0.7909, 0.2851, 0.8912], ["O", 0.987, 0.9998, 0.06], ["Y", 0.3327, 0.7438, 0.57], ["O", 0.2262, 0.2105, 0.8604], ["O", 0.2188, 0.4501, 0.9834], ["O", 0.7314, 0.0614, 0.8476], ["O", 0.6481, 0.1469, 0.105], ["O", 0.4453, 0.0291, 0.0306], ["O", 0.5511, 0.1894, 0.8922], ["Ga", 0.5815, 0.0267, 0.9284], ["O", 0.3805, 0.366, 0.378], ["O", 0.1256, 0.2093, 0.6011], ["O", 0.8463, 0.4932, 0.31], ["O", 0.1701, 0.6742, 0.9026], ["O", 0.6077, 0.6667, 0.1464], ["Ga", 0.99, 0.9644, 0.7483], ["Y", 0.5759, 0.9791, 0.219], ["Ga", 0.3721, 0.1459, 0.1157], ["Y", 0.1785, 0.035, 0.5271], ["O", 0.4823, 0.7753, 0.95], ["O", 0.0378, 0.2502, 0.0139], ["Ga", 0.395, 0.8755, 0.0397], ["Y", 0.1822, 0.6279, 0.0865], ["O", 0.9422, 0.5981, 0.8983], ["Ga", 0.2207, 0.8122, 0.8562], ["O", 0.0871, 0.2715, 0.2998], ["Ga", 0.1249, 0.5995, 0.4976], ["O", 0.8898, 0.8958, 0.3706], ["O", 0.14, 0.7697, 0.2061], ["O", 0.8257, 0.483, 0.0748], ["Ga", 0.1382, 0.3302, 0.9212], ["Y", 0.1384, 0.0577, 0.9598], ["O", 0.5087, 0.8199, 0.5989], ["Ga", 0.4021, 0.5229, 0.4086], ["O", 0.6692, 0.3155, 0.3187], ["O", 0.8591, 0.2209, 0.1578], ["Y", 0.986, 0.3529, 0.1659], ["O", 0.4474, 0.5573, 0.5676], ["O", 0.1567, 0.7632, 0.494], ["O", 0.6426, 0.922, 0.044], ["O", 0.4349, 0.4882, 0.8032], ["Y", 0.404, 0.4671, 0.9909], ["O", 0.5087, 0.1623, 0.4878], ["O", 0.7607, 0.8074, 0.544], ["O", 0.6939, 0.0306, 0.5579], ["Ga", 0.7289, 0.1979, 0.2346], ["Y", 0.9527, 0.802, 0.5319], ["Ga", 0.5657, 0.2588, 0.0331], ["O", 0.2632, 0.1645, 0.4016], ["O", 0.3393, 0.7948, 0.7538], ["O", 0.532, 0.9642, 0.7857], ["Y", 0.1924, 0.3444, 0.4561], ["O", 0.8818, 0.851, 0.749], ["O", 0.1275, 0.9888, 0.3249], ["O", 0.9488, 0.6327, 0.6469], ["Y", 0.6793, 0.4839, 0.2224]]}, "structure_after_r2scan": {"lattice_angstrom": [[12.135, 0.026, -0.081], [0.026, 11.454, 0.032], [-0.081, 0.032, 11.343]], "sites_fractional": [["Y", 0.0698, 0.5686, 0.7771], ["O", 0.2407, 0.5341, 0.4261], ["O", 0.3068, 0.344, 0.6325], ["Y", 0.8764, 0.1277, 0.9856], ["Ga", 0.4685, 0.6789, 0.2249], ["Y", 0.5882, 0.4673, 0.6862], ["O", 0.0096, 0.9799, 0.5902], ["Ga", 0.9514, 0.6054, 0.265], ["Ga", 0.4142, 0.2142, 0.3785], ["O", 0.3203, 0.919, 0.4783], ["Ga", 0.4955, 0.8021, 0.7701], ["O", 0.2298, 0.1093, 0.1299], ["Y", 0.7184, 0.918, 0.7094], ["Ga", 0.7492, 0.9343, 0.4263], ["Ga", 0.1698, 0.1387, 0.2762], ["Ga", 0.6874, 0.2151, 0.8039], ["O", 0.6394, 0.285, 0.6708], ["Y", 0.6908, 0.2119, 0.4961], ["Ga", 0.6299, 0.7626, 0.018], ["O", 0.7071, 0.555, 0.5724], ["O", 0.609, 0.4128, 0.0467], ["O", 0.2216, 0.5908, 0.6656], ["O", 0.5397, 0.5661, 0.3386], ["Y", 0.6093, 0.7104, 0.4962], ["O", 0.433, 0.845, 0.184], ["O", 0.4419, 0.1111, 0.2546], ["Ga", 0.2549, 0.2134, 0.707], ["O", 0.8503, 0.3046, 0.5593], ["O", 0.0524, 0.5247, 0.178], ["O", 0.7026, 0.5033, 0.8228], ["O", 0.058, 0.3808, 0.7957], ["O", 0.3102, 0.0749, 0.6615], ["O", 0.624, 0.8585, 0.3617], ["Y", 0.9983, 0.8876, 0.2194], ["Y", 0.2792, 0.8603, 0.2988], ["Y", 0.4559, 0.0088, 0.5875], ["O", 0.9873, 0.6481, 0.4134], ["O", 0.0566, 0.4496, 0.5342], ["O", 0.3649, 0.6029, 0.1246], ["O", 0.3798, 0.7037, 0.3663], ["Ga", 0.742, 0.4298, 0.9559], ["O", 0.6344, 0.7402, 0.7409], ["O", 0.7562, 0.7211, 0.9501], ["O", 0.9101, 0.7211, 0.1593], ["Y", 0.7988, 0.657, 0.7629], ["Y", 0.981, 0.2537, 0.6803], ["O", 0.9765, 0.1068, 0.8194], ["O", 0.7132, 0.0749, 0.3317], ["Y", 0.8748, 0.4909, 0.5088], ["O", 0.4164, 0.2874, 0.0679], ["Ga", 0.8673, 0.6422, 0.027], ["O", 0.2603, 0.8905, 0.9911], ["O", 0.128, 0.9266, 0.8092], ["Ga", 0.3378, 0.4908, 0.6826], ["O", 0.7909, 0.2879, 0.9007], ["O", 0.9931, 0.9979, 0.0621], ["Y", 0.3219, 0.7369, 0.5633], ["O", 0.221, 0.2058, 0.8641], ["O", 0.221, 0.4471, 0.9876], ["O", 0.7343, 0.0637, 0.8503], ["O", 0.6408, 0.149, 0.1126], ["O", 0.4493, 0.0313, 0.0201], ["O", 0.5591, 0.1944, 0.8894], ["Ga", 0.5844, 0.0304, 0.9249], ["O", 0.3763, 0.3685, 0.3713], ["O", 0.1307, 0.2052, 0.5988], ["O", 0.8431, 0.5006, 0.3135], ["O", 0.1623, 0.678, 0.9079], ["O", 0.6043, 0.6672, 0.1449], ["Ga", 0.9911, 0.9609, 0.7492], ["Y", 0.5784, 0.9819, 0.2191], ["Ga", 0.3743, 0.1409, 0.1107], ["Y", 0.1751, 0.0236, 0.529], ["O", 0.4903, 0.773, 0.9388], ["O", 0.041, 0.2479, 0.0188], ["Ga", 0.4046, 0.875, 0.0251], ["Y", 0.1821, 0.6249, 0.093], ["O", 0.934, 0.5985, 0.8936], ["Ga", 0.2246, 0.8097, 0.8525], ["O", 0.0926, 0.2727, 0.2992], ["Ga", 0.119, 0.5997, 0.4991], ["O", 0.8886, 0.8965, 0.3707], ["O", 0.1474, 0.7735, 0.2084], ["O", 0.8187, 0.4922, 0.08], ["Ga", 0.1382, 0.3288, 0.9249], ["Y", 0.1386, 0.0527, 0.9623], ["O", 0.4924, 0.8174, 0.5928], ["Ga", 0.398, 0.5268, 0.4063], ["O", 0.6761, 0.3194, 0.3211], ["O", 0.8584, 0.2181, 0.1574], ["Y", 0.9835, 0.3495, 0.1687], ["O", 0.4418, 0.5569, 0.5698], ["O", 0.1422, 0.7632, 0.525], ["O", 0.6409, 0.9232, 0.042], ["O", 0.4355, 0.485, 0.8075], ["Y", 0.3991, 0.4669, 0.9947], ["O", 0.5112, 0.1609, 0.4879], ["O", 0.7626, 0.8036, 0.5465], ["O", 0.7094, 0.0325, 0.5605], ["Ga", 0.7322, 0.2004, 0.2337], ["Y", 0.9498, 0.8025, 0.5361], ["Ga", 0.5628, 0.2614, 0.0361], ["O", 0.2676, 0.1637, 0.4045], ["O", 0.3409, 0.7956, 0.7522], ["O", 0.5401, 0.9637, 0.7786], ["Y", 0.1956, 0.3454, 0.4582], ["O", 0.8843, 0.8493, 0.7476], ["O", 0.1297, 0.9912, 0.3264], ["O", 0.9414, 0.6246, 0.6452], ["Y", 0.6783, 0.4915, 0.2281]]}, "run_times": ["r²SCAN and HSE06 on the channel's crystal in our DFT code (8 atoms): 9 s on 16 vCPUs (AMD EPYC).", "melt, quench and vibrations of the glass with PET-MAD, 6 runs (110 atoms): 2,255 to 2,352 s each on 4 vCPUs (AMD EPYC).", "r²SCAN relaxation of the glass in our DFT code, 6 runs (110 atoms): 158 to 882 s each on 16 vCPUs (AMD EPYC, Intel Xeon).", "levels of the glass in our DFT code, once with HSE06 and twice with dielectric-dependent PBE0, 6 runs (110 atoms): 280 to 1,529 s each on 16 vCPUs (AMD EPYC, Intel Xeon).", "melt and quench of the insulator on the channel with PET-MAD, 10 runs (235 atoms): 532 to 2,068 s each on 16 vCPUs (AMD EPYC, Intel Xeon).", "r²SCAN relaxation of the stack in our DFT code, 10 runs (235 atoms): 98 to 202 s each on 16 vCPUs (AMD EPYC, Intel Xeon)."]}